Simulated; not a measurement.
{"formula": "Ba6Ge2NH", "space_group": "P2_1/c", "property": "orbital make-up of the electronic states", "method": {"name": "r²SCAN+rVV10, with Löwdin's projections of the states", "program": "our DFT code", "known_error": "In our tests on 61 crystals, our DFT code and VASP agreed within 0.05 eV on a centre and 1 point on a share nine times in ten, but another choice of orbitals often changes a share by 10 to 60% of itself, and typically moves a centre by 0.1 eV, or by 0.3 for an early metal's d and 0.7 for a metal's p."}, "notes": ["Our DFT code projects the states on free atoms' orbitals, made orthogonal by Löwdin's method, and our own script averages over energy, so counts and shares are approximate.", "A shell's centre is the mean energy of the middle 80% of its filled states, over all its element's atoms, and its marks are the means around their 10% and 90% points. Its count includes its share of the bonds, so a formally empty shell has one too.", "What a shell has below the lowest energy that is counted, as in the 2s bands of N, O and F, is left out, so its count can be short.", "Energies are from the valence-band top, and states are counted down to −12 eV, or −17 for Ba 5p and Ge 4s. A shell may have gaps between its marks, so its centre is a mean and needn't be a level. Weight in a distant band can pull a mark far out, and the centre too.", "The shares of the highest filled and the lowest empty state are means over any states that are degenerate with them. Those within 0.3 eV can differ, since a flatter band nearby can outweigh that state.", "The rest of the states lies in shells that aren't named, such as most elements' outer s, or in no orbital, as between the atoms. Most metals' empty p shells aren't projected on, so their neighbours' counts and shares take in part of that weight.", "The empty d shell of Ba is projected on for the shares, and not for the counts.", "The d shell of Ba is wide enough to take in part of the neighbours' states, so its weight in the filled states can be too high.", "These states are calculated without spin–orbit coupling, which would split Ba 5p."], "caution": "The crystal's structure or ground state is in some doubt; see the notes after the results.", "values": {"filled_shells": {"Ba 5p": {"electrons_per_atom": 6.0, "centre_eV": -13.71, "lower_mark_eV": -14.3, "upper_mark_eV": -13.1}, "Ge 4s": {"electrons_per_atom": 1.7, "centre_eV": -6.89, "lower_mark_eV": -7.0, "upper_mark_eV": -6.8}, "Ge 4p": {"electrons_per_atom": 4.2, "centre_eV": -0.69, "lower_mark_eV": -1.3, "upper_mark_eV": -0.2}, "N 2p": {"electrons_per_atom": 4.7, "centre_eV": -1.72, "lower_mark_eV": -1.9, "upper_mark_eV": -1.2}, "H 1s": {"electrons_per_atom": 1.6, "centre_eV": -3.99, "lower_mark_eV": -4.1, "upper_mark_eV": -2.8}}, "shares_within_0.3_eV_of_the_valence_band_top_percent": {"Ge 4p": 64, "Ba 5d": 26, "N 2p": 1, "the rest": 8}, "shares_within_0.3_eV_of_the_conduction_band_bottom_percent": {"Ba 5d": 87, "Ge 4p": 3, "Ge 4s": 1, "N 2p": 1, "the rest": 8}, "shares_of_the_highest_filled_state_percent": {"Ge 4p": 74, "Ba 5d": 18, "N 2p": 1, "the rest": 8}, "shares_of_the_lowest_empty_state_percent": {"Ba 5d": 88, "Ge 4p": 6, "the rest": 6}}, "structure": {"cell": {"a": 7.594, "b": 7.769, "c": 13.252, "beta": 124.88}, "sites": [["Ba", "4e", 0.1563, 0.0196, 0.2405], ["Ba", "4e", 0.2394, 0.715, 0.0428], ["Ba", "4e", 0.3291, 0.1982, 0.0456], ["Ge", "4e", 0.2641, 0.0469, 0.7492], ["N", "2a", 0, 0, 0], ["H", "2d", 0.5, 0, 0.5]], "relaxed_in": "r²SCAN+rVV10", "starting_structure": "a calculated one from the Alexandria database"}, "ground_state": {"method": "r²SCAN+rVV10", "program": "our DFT code", "energy_above_hull_meV_per_atom": 0, "magnetic_order": "none"}, "notes_on_the_results": {"notes": ["The highest energy at which Ba 5p holds most of the states is −13.28 eV, and the next band begins 1.70 eV above that.", "The remaining notes are on the crystal's structure and ground state.", "At its size, the gap in r²SCAN+rVV10 is typically 20 to 40% too narrow, by our tests, and can be under half the real one."]}, "run_times": {"this_property": ["Our DFT code, r²SCAN+rVV10 single point with density of states, 2 runs (20 atoms, 48 k-points, 280-point k-mesh for the density of states): 58 s to 2.2 min each on 16 vCPUs.", "Of these, the runs added for the analysis of the shells (methods run: r²SCAN+rVV10) used 35 vCPU-minutes.", "Of these, the runs added for the analysis of the band edges (methods run: r²SCAN+rVV10) used 15 vCPU-minutes.", "A calculation may also rest on runs that weren't added for it."]}}